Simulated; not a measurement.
{"formula": "Sr2Cu4AlSi", "space_group": "P-3m1", "property": "Bader charges", "method": {"name": "r²SCAN, with Bader's analysis of the density", "program": "our DFT code", "known_error": "In our tests on over 100 crystals, our DFT code's and VASP's mean charges of an element differed by 0.01 e in the median, and by about 0.3 e at most, in perchlorates, where our DFT code's match a calculation with all the electrons."}, "notes": ["Sites are numbered by element in the order of the structure's list, and are given only where an element's atoms differ by 0.05 e or more.", "A Bader charge is not an oxidation state: in a salt it's usually smaller, and in an alloy it also counts how the atoms share the space.", "Our own script averages the atoms' charges, and gives any maximum of the density on a bond between two like atoms of a non-metal or metalloid to those atoms.", "Electrons between the atoms, as in an electride, count as an atom's unless the density has a maximum there."], "values": {"mean_charges_e": {"Sr": 1.35, "Cu": -0.84, "Al": 1.25, "Si": -0.58}, "charges_of_unlike_sites_e": {"Cu1": -0.38, "Cu2": -1.31}, "mean_basin_volumes_Å3": {"Sr": 21.1, "Cu": 20.6, "Al": 13.6, "Si": 24.3}}, "structure": {"cell": {"a": 4.189, "c": 10.687}, "sites": [["Sr", "2d", "1/3", "2/3", 0.251], ["Cu", "2d", "1/3", "2/3", 0.5318], ["Cu", "2d", "1/3", "2/3", 0.9655], ["Al", "1a", 0, 0, 0], ["Si", "1b", 0, 0, 0.5]], "relaxed_in": "r²SCAN", "starting_structure": "a calculated one from the Open Quantum Materials Database"}, "ground_state": {"method": "r²SCAN", "program": "our DFT code", "energy_above_hull_meV_per_atom": 8, "magnetic_order": "none"}, "run_times": {"this_property": ["Our DFT code, r²SCAN single point with Bader charges (8 atoms, 576 k-points): 23 s on 4 vCPUs (AMD EPYC)."]}}